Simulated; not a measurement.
{"formula": "CsCrSnSe4", "space_group": "Pm", "property": "electric field gradients and quadrupole couplings", "method": {"name": "r²SCAN+rVV10", "program": "dft", "known_error": "In our tests on 74 crystals, none a known magnet or with a U, 83 quadrupole couplings lay typically 10% from the measured ones, but small ones can be far off, and in four salts with nearly degenerate d orbitals Fe's Mössbauer splittings were mostly 1.6 to 3 times too large."}, "notes": ["The gradients are for atoms at rest. Vzz is the tensor's principal value of largest size. A coupling is the size of eQVzz/h, for the isotope's tabulated quadrupole moment Q (Stone, IAEA, INDC(NDS)-0833, 2021). A site's number counts its element's sites in the structure's order.", "Spin–orbit coupling is left out, which can move the gradients at and beside Sn. In our tests it moved some heavy elements' by next to nothing, and Bi's in Bi₂Se₃ by over half.", "The gradients are those of the magnetic state, whose order, uneven filling of the orbitals or slight distortion can give a site a gradient or an asymmetry that the structure's symmetry forbids. Where it makes a site's atoms differ, the largest is given. An NQR line leaves out the hyperfine field of that order, which would split it.", "The remaining notes are on the crystal's structure and ground state.", "Without a U, the gap in r²SCAN+rVV10 of a compound with moments on an open d shell can be several times too narrow.", "r²SCAN+rVV10 can choose the wrong magnetic order, or give one to a crystal that really has none."], "caution": "Some of these results are doubtful; see the notes after them.", "structure": {"cell": {"a": 6.485, "b": 3.845, "c": 8.824, "beta": 105.09}, "sites": [["Cs", "1a", 0, 0, 0], ["Cr", "1a", 0.1329, 0, 0.5044], ["Sn", "1b", 0.6348, 0.5, 0.5051], ["Se", "1a", 0.5135, 0, 0.6816], ["Se", "1a", 0.7506, 0, 0.3272], ["Se", "1b", 0.0431, 0.5, 0.6699], ["Se", "1b", 0.2276, 0.5, 0.3403]], "relaxed_in": "r²SCAN+rVV10", "starting_structure": "a calculated one, made by putting other elements into a structure from the Materials Project or the Crystallography Open Database and relaxing it with the learned potential PET-OMat"}, "values": {"sites": {"Cs": {"Vzz_1e21_V_per_m2": -12.6, "asymmetry": 0.56, "isotope": "133Cs", "quadrupole_coupling_size_MHz": 1.05, "highest_NQR_line_MHz": 0.217}, "Cr": {"Vzz_1e21_V_per_m2": -0.49, "asymmetry": 0.89, "Vzz_axis": "at 14° to its shortest bond (to Se)", "isotope": "53Cr", "quadrupole_coupling_size_MHz": 1.78, "highest_NQR_line_MHz": 1.0}, "Sn": {"Vzz_1e21_V_per_m2": -2.49, "asymmetry": 0.02}, "Se1": {"Vzz_1e21_V_per_m2": -10.6, "asymmetry": 0.37}, "Se2": {"Vzz_1e21_V_per_m2": -9.62, "asymmetry": 0.54}, "Se3": {"Vzz_1e21_V_per_m2": 12.4, "asymmetry": 0.61}, "Se4": {"Vzz_1e21_V_per_m2": 11.7, "asymmetry": 0.68}}}, "ground_state": {"method": "r²SCAN+rVV10", "program": "dft", "energy_above_hull_meV_per_atom": 0, "magnetic_order": "antiferromagnetic"}, "notes_on_the_results": {"notes": ["By Löwdin's projections, Cr's d orbitals hold 4.69 electrons, and dxy + dx²−y² − (dxz + dyz)/2 − dz² is −0.01, with z along the axis of Vzz. These counts move charge from anions to cations, so they compare only between sites with like neighbours, and to about 0.03 electron. A positive imbalance makes Vzz more positive, but uneven p orbitals, which aren't counted, often outweigh it.", "Where the asymmetry is near 1, Vzz's sign and axis say little."]}, "run_times": {"this_property": ["r²SCAN+rVV10 single point with electric field gradients (14 atoms, 84 k-points, spin-polarised): 61 s on 16 vCPUs (Intel Xeon).", "r²SCAN+rVV10 single point (14 atoms, 84 k-points, spin-polarised): 57 s on 16 vCPUs (Intel Xeon).", "Together these used 31 vCPU-minutes."]}}